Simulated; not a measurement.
{"formula": "Cu7As", "space_group": "Pmmn", "property": "optical response and colour of a metal", "method": {"name": "r²SCAN+rVV10", "program": "dft", "known_error": "In our tests on 21 metals, its reflectance near 633 nm missed the measured one by 4 percentage points in the median, but by 19 to 28 in copper, TiN and AuAl₂, and in an earlier test by 38 in VN."}, "notes": ["The spectrum is that of independent particles, without local fields or spin–orbit coupling. The free electrons' damping isn't calculated, but taken as 0.1 eV. The transitions between bands are smeared by 0.1 eV, and their lifetimes, which would smooth peaks and dips, are left out.", "A reflectance is a flat surface's at normal incidence, and the colour is that of its mirror reflection in daylight. They and ε are means over polarisations. The film is free-standing and has that mean ε, and the sunlight is AM1.5G. The sphere is far smaller than the wavelength, and a value for a range is a mean over photon energy.", "r²SCAN+rVV10 puts the filled d bands of Cu too high, so any transitions from them begin too low, in a true metal by some tenths of an eV. Local fields would change ε most for light polarised perpendicular to its layers.", "The lowest plasmon is taken as the first energy at which ε₁ rises through zero with an ε₂ under 2, or under 5 if that zero is sharp. The strongest peak of energy loss can lie far higher. Over 8 eV ε₁ often grazes zero, so the plasmon can be many eV wide, and another zero could have counted. Its energy hasn't been tested against measurement."], "values": {"unscreened_plasma_energy_of_free_electrons_eV": 6.17, "least_unscreened_plasma_energy_over_polarisations_eV": 3.49, "polarisation_of_plasmon_and_onset": "along a", "lowest_plasmon_eV": 12.03, "interband_onset_eV": null, "reflectance_percent": {"450 nm": 58, "550 nm": 68, "633 nm": 72, "650 nm": 73}, "permittivity_at_633_nm": {"ε1": -13, "ε2": 11}, "interband_ε2": {"0.5 eV": 156, "0.75 eV": 84, "1 eV": 31, "1.25 eV": 15, "1.5 eV": 10, "2 eV": 10, "3 eV": 7.4, "5 eV": 6.9}, "plasmonic_quality_−ε1/ε2_at_633_nm": 1.2, "colour_CIELAB": {"L*": 86, "a*": 0, "b*": 9, "C*": 9}, "sunlight_absorbed_by_an_opaque_piece_percent": 23, "daylight_through_a_10_nm_film_percent": 35, "width_of_hyperbolic_range_eV": 0.0, "absorption_of_a_small_sphere_in_water_um2_per_um3": {"400 to 700 nm": 24, "700 to 1350 nm": 2.2}, "mean_interband_ε2_from_800_to_2500_nm": 50}, "structure": {"origin_choice": 2, "cell": {"a": 2.558, "b": 3.587, "c": 21.802}, "sites": [["Cu", "2a", 0.25, 0.25, 0.0284], ["Cu", "2a", 0.25, 0.25, 0.1427], ["Cu", "2a", 0.25, 0.25, 0.2573], ["Cu", "2a", 0.25, 0.25, 0.3742], ["Cu", "2a", 0.25, 0.25, 0.6852], ["Cu", "2a", 0.25, 0.25, 0.7993], ["Cu", "2a", 0.25, 0.25, 0.9139], ["As", "2a", 0.25, 0.25, 0.567]], "relaxed_in": "r²SCAN+rVV10", "starting_structure": "a calculated one from the Open Quantum Materials Database"}, "ground_state": {"method": "r²SCAN+rVV10", "program": "dft", "energy_above_hull_meV_per_atom": 40, "magnetic_order": "none"}, "notes_on_the_results": {"notes": ["The free electrons' plasma energy is 6.17 eV (7.7 along a, 6.5 along b and 3.5 along c). The plasmon is given for light polarised along a, where the crystal conducts best. With the transitions between bands, the lowest plasmon lies at 12.03 eV, where that polarisation's ε₁ rises through zero and ε₂, with the free electrons' part, is 1.5.", "For light polarised along a, the ε₂ of the transitions between bands is already over 1 at 0.3 eV, the lowest energy that is looked at, so no onset is given. A clear window, in which it stays under 1 just above the plasmon, is looked for only where the plasmon lies under 5 eV.", "At 633 nm, by axis, ε is −19 + 11i along a, −9.9 + 11i along b and −9.8 + 9.5i along c. Depending on the polarisation, it reflects 81% along a, 67% along b and 68% along c, a contrast of 14 points.", "The absorption of a small sphere of it in water has no strong, clear peak between 0.5 and 5 eV, but rises to 67 μm² per μm³ by 5 eV. The sphere's plasmon needs ε₁ near −3.5 and a small ε₂.", "From 4.22 eV to 5.13 eV, ε₁ is negative for one polarisation and positive for another, and that is the widest of several such stretches. But to count as hyperbolic it has to be larger in size than ε₂ in both, and no such range is 0.05 eV wide. Within that stretch it comes nearest at 4.48 eV, where ε is −2.4 + 6.8i along a, 1.2 + 6.6i along b and −0.57 + 6.3i along c."]}, "run_times": {"this_property": ["r²SCAN+rVV10 single point with independent-particle optics (16 atoms, 360 k-points, 180-point k-mesh for the optics, 218 bands, k·p interpolation between the k-points): 2.8 min on 16 vCPUs (Intel Xeon)."]}}